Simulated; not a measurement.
{"formula": "MoO3", "space_group": "Cmcm", "property": "quasiparticle band gap", "method": {"name": "G₀W₀ from r²SCAN, without phonons or spin–orbit coupling, but for the values that name the coupling", "program": "dft", "known_error": "In our tests on 47 oxides of early transition metals, G₀W₀ from r²SCAN was nearly always too wide: by 0.3 eV on average against ten band gaps, and by 1.2 against 37 edges of absorption. With Ti, V or Cr that is probably partly because our basis is incomplete."}, "notes": ["For the gap with spin–orbit coupling, each band edge is moved as the coupling moves it in r²SCAN.", "The DFT code gives the quasiparticle levels, and our own scripts extrapolate them in plane waves and k-points and interpolate them onto a denser mesh of k-points.", "Coordinates of k are in the reciprocal axes of the conventional cell."], "caution": "The crystal's structure or ground state is in some doubt; see the notes after the results.", "structure": {"cell": {"a": 3.744, "b": 14.083, "c": 3.725}, "sites": [["Mo", "4c", 0, 0.1058, 0.25], ["O", "4c", 0, 0.2239, 0.25], ["O", "4c", 0, 0.5847, 0.25], ["O", "4c", 0, 0.931, 0.25]], "relaxed_in": "r²SCAN+rVV10", "starting_structure": "a calculated one from the Materials Project"}, "values": {"band_gap_eV": 1.03, "gap_type": "indirect", "valence_top_at": "zone-boundary point k = (0.5, 0.5, 0.5)", "conduction_bottom_at": "zone-boundary point k = (0, 1, 0)", "least_direct_gap_eV": 1.87, "least_direct_gap_at": "zone-boundary point k = (0, 1, 0)", "numerical_error_eV": 0.08, "quasiparticle_weight_at_valence_top": 0.7, "quasiparticle_weight_at_conduction_bottom": 0.76, "gap_between_the_same_states_in_r²SCAN_eV": 0.34, "gap_between_the_same_states_with_bare_exchange_eV": 9.7, "band_gap_with_spin_orbit_eV": 1.03, "least_direct_gap_with_spin_orbit_eV": 1.87}, "measured": ["Measured on MoO3 (orthorhombic layered, Pnma): band gap 3.0 eV.", "Measured on MoO3 (Pnma): optical gap 3.05 eV.", "Measured on MoO3 (orthorhombic alpha-MoO3, Pnma): smallest direct gap 3.2 eV (nanostructure, diffuse reflectance spectroscopy)."], "ground_state": {"method": "r²SCAN+rVV10", "program": "dft", "energy_above_hull_meV_per_atom": 47, "band_gap_eV": 0.34, "magnetic_order": "none"}, "notes_on_the_results": {"notes": ["G₀W₀ starts from r²SCAN without rVV10, whose gap on this structure is 0.34 eV.", "On 100 k-points, with the screening and the empty bands cut off at 100 eV, G₀W₀'s gap is an unconverged 0.78 eV. Extrapolating the mesh, from 60 and 100 points, changes that by +0.05 eV. Extrapolating the basis, by runs with harder PAW files and cutoffs of up to 260 eV on a coarser mesh, and by a remainder that is fitted to higher cutoffs in small cells, changes it by +0.21 eV. The numerical error is about ±0.08 eV, mostly from the basis.", "Spin–orbit coupling changes r²SCAN's gap by under 0.02 eV.", "The remaining notes are on the crystal's structure and ground state.", "The crystal lies 47 meV per atom above another structure of this formula, in space group P2_1/c."]}, "run_times": {"this_property": ["G₀W₀@r²SCAN quasiparticle energies with their ground state, 6 runs (8 atoms): from 8 s (9 k-points, 255 bands, 100 eV screening cutoff) to 35 s (100 k-points, 255 bands, 100 eV screening cutoff) on 4 vCPUs (AMD EPYC), summing to 2.0 min.", "r²SCAN+rVV10 single point with band energies (8 atoms, 280 k-points, bands at 35 k-points): 8 s on 4 vCPUs (AMD EPYC).", "r²SCAN single point, 2 runs (8 atoms): 6 s (100 k-points) and 7 s (384 k-points) on 4 vCPUs (AMD EPYC).", "r²SCAN single point with band energies, 3 runs (8 atoms, 280 k-points): from 6 s (bands at 11 k-points) to 14 s (bands at 215 k-points) on 4 vCPUs (AMD EPYC), summing to 28 s.", "r²SCAN+SOC single point with band energies (8 atoms, 144 k-points, with a search for the band edges over many further k-points): 10 s on 16 vCPUs (AMD EPYC).", "Together these used 14 vCPU-minutes."]}}